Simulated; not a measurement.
{"formula": "RuRhPd", "space_group": "P4/nmm", "property": "Bader charges", "method": {"name": "r²SCAN, with Bader's analysis of the density", "program": "our DFT code", "known_error": "In our tests on over 100 crystals, our DFT code's and VASP's mean charges of an element differed by 0.01 e in the median, and by about 0.3 e at most, in perchlorates, where our DFT code's match a calculation with all the electrons."}, "notes": ["A Bader charge is not an oxidation state: in a salt it's usually smaller, and in an alloy it also counts how the atoms share the space.", "Our own script averages the atoms' charges, and gives any maximum of the density on a bond between two like atoms of a non-metal or metalloid to those atoms.", "Electrons between the atoms, as in an electride, count as an atom's unless the density has a maximum there."], "structure": {"origin_choice": 2, "cell": {"a": 2.692, "c": 11.626}, "sites": [["Ru", "2c", 0.25, 0.25, 0.081], ["Rh", "2c", 0.25, 0.25, 0.7607], ["Pd", "2c", 0.25, 0.25, 0.4111]], "relaxed_in": "r²SCAN", "starting_structure": "a calculated one from the Alexandria database"}, "values": {"mean_charges_e": {"Ru": 0.11, "Rh": -0.05, "Pd": -0.06}, "mean_basin_volumes_Å3": {"Ru": 13.4, "Rh": 14.0, "Pd": 14.7}}, "ground_state": {"method": "r²SCAN", "program": "our DFT code", "energy_above_hull_meV_per_atom": 43, "magnetic_order": "none"}, "run_times": {"this_property": ["Our DFT code, r²SCAN single point with Bader charges (6 atoms, 972 k-points): 16 s on 4 vCPUs (AMD EPYC)."]}}